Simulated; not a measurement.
{"formula": "C12H12N2Te2", "space_group": "P-1", "property": "Bader charges", "method": {"name": "r²SCAN+rVV10, with Bader's analysis of the density", "program": "our DFT code", "known_error": "In our tests on over 100 crystals, our DFT code's and VASP's mean charges of an element differed by 0.01 e in the median, and by about 0.3 e at most, in perchlorates, where our DFT code's match a calculation with all the electrons."}, "notes": ["Sites are numbered by element in the order of the structure's list, and are given only where an element's atoms differ by 0.05 e or more.", "A Bader charge is not an oxidation state: in a salt it's usually smaller, and in an alloy it also counts how the atoms share the space.", "Our own script averages the atoms' charges, and gives any maximum of the density on a bond between two like atoms of a non-metal or metalloid to those atoms.", "The values leave out spin–orbit coupling."], "caution": "The crystal's structure or ground state is in some doubt; see the notes after the results.", "structure": {"cell": {"a": 6.725, "b": 7.425, "c": 7.666, "alpha": 63.83, "beta": 67.42, "gamma": 87.57}, "sites": [["C", "2i", 0.0222, 0.1783, 0.1352], ["C", "2i", 0.0616, 0.7147, 0.0179], ["C", "2i", 0.074, 0.3358, 0.7723], ["C", "2i", 0.2832, 0.2854, 0.7209], ["C", "2i", 0.2852, 0.6587, 0.958], ["C", "2i", 0.3509, 0.183, 0.8838], ["H", "2i", 0.0148, 0.4156, 0.6493], ["H", "2i", 0.3108, 0.5833, 0.858], ["H", "2i", 0.3113, 0.5551, 0.0989], ["H", "2i", 0.3912, 0.3246, 0.558], ["H", "2i", 0.4111, 0.7925, 0.8681], ["H", "2i", 0.5137, 0.1422, 0.8513], ["N", "2i", 0.2223, 0.1284, 0.088], ["Te", "2i", 0.1732, 0.915, 0.5372]], "relaxed_in": "r²SCAN+rVV10", "starting_structure": "a measured one from the Crystallography Open Database"}, "values": {"mean_charges_e": {"C": 0.12, "H": 0.05, "N": -1.32, "Te": 0.35}, "charges_of_unlike_sites_e": {"C1": 0.26, "C2": 0.01, "C3": -0.03, "C4": -0.04, "C5": -0.03, "C6": 0.52}, "mean_basin_volumes_Å3": {"C": 10.1, "H": 6.7, "N": 14.7, "Te": 38.4}}, "ground_state": {"method": "r²SCAN+rVV10", "program": "our DFT code", "energy_above_hull_meV_per_atom": 209, "magnetic_order": "none"}, "notes_on_the_results": {"notes": ["The remaining notes are on the crystal's structure and ground state.", "In our tests on crystals of molecules, so narrow a gap in r²SCAN+rVV10 was typically 25 to 40% narrower than HSE06's, which may itself be too narrow."]}, "run_times": {"this_property": ["Our DFT code, r²SCAN+rVV10 single point with Bader charges (28 atoms, 150 k-points): 12 s on 16 vCPUs (AMD EPYC)."]}}